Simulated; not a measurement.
{"formula": "NaPbB5O9", "space_group": "P2_1/c", "property": "refractive index and optical absorption", "method": {"name": "r²SCAN with spin–orbit coupling, by independent particles, with the shift that would give HSE06's gap without the coupling, and without excitons, local fields or phonons", "program": "dft", "known_error": "In our tests it missed 15 measured gaps of compounds of Tl, Pb or Bi by 0.4 eV on average, mostly too low, and eight refractive indices were 4% too high."}, "notes": ["Each transition is smeared by 0.1 eV, which limits how well an onset is placed.", "The remaining notes are on the crystal's structure and ground state.", "The gap in r²SCAN is typically 20 to 30% too narrow, by our tests.", "With spin–orbit coupling a gap in r²SCAN is usually too narrow, so it needn't be nearer the real one than the gap without."], "caution": "The crystal's structure or ground state is in some doubt; see the notes after the results.", "structure": {"cell": {"a": 6.525, "b": 13.067, "c": 8.594, "beta": 104.74}, "sites": [["Na", "4e", 0.0351, 0.0886, 0.3704], ["Pb", "4e", 0.4107, 0.7112, 0.4442], ["B", "4e", 0.0449, 0.1516, 0.8535], ["B", "4e", 0.0806, 0.2455, 0.1178], ["B", "4e", 0.2934, 0.5516, 0.7538], ["B", "4e", 0.3349, 0.1129, 0.7257], ["B", "4e", 0.4105, 0.562, 0.1314], ["O", "4e", 0.0044, 0.6733, 0.4933], ["O", "4e", 0.0107, 0.7436, 0.7556], ["O", "4e", 0.0828, 0.5636, 0.7211], ["O", "4e", 0.2463, 0.1934, 0.6024], ["O", "4e", 0.267, 0.1287, 0.8706], ["O", "4e", 0.2722, 0.0139, 0.6492], ["O", "4e", 0.3334, 0.6526, 0.0731], ["O", "4e", 0.3715, 0.0426, 0.3181], ["O", "4e", 0.4309, 0.6264, 0.7312]], "relaxed_in": "r²SCAN", "starting_structure": "a measured one from the Crystallography Open Database"}, "values": {"refractive_index_at_long_wavelengths": 1.71, "electronic_permittivity": 2.91, "refractive_index_at_589_nm": 1.73, "refractive_index_at_589_nm_by_polarisation": {"nearly perpendicular to the ab plane": 1.7, "along b": 1.74, "at 3° from a": 1.75}, "birefringence_at_long_wavelengths": 0.044, "birefringence_at_589_nm": 0.046, "abbe_number": 43, "onset_of_direct_absorption_at_1_per_μm_eV": 5.54, "onset_above_band_gap_eV": 0.03, "onset_of_direct_absorption_at_10_per_μm_eV": 5.66, "direct_absorption_at_589_nm_per_μm": 0, "efficiency_of_an_ideal_solar_cell_0.5_μm_thick_by_direct_absorption_percent": 0.0}, "ground_state": {"method": "r²SCAN", "program": "dft", "energy_above_hull_meV_per_atom": 0, "magnetic_order": "none"}, "notes_on_the_results": {"notes": ["Every transition is moved up by 0.86 eV, which without the coupling would make the least direct gap 5.95 eV, as in HSE06. The coupling narrows r²SCAN's least direct gap by 0.41 eV, to 4.68 eV, which the shift makes 5.54 eV. It narrows r²SCAN's band gap by 0.43 eV, and the same change turns the 5.95 eV in HSE06 into 5.52 eV.", "All polarisations reach 1 per μm together, at 5.54 eV.", "Up to 13 eV, the mean ε₂, smoothed by 0.1 eV, has peaks of 1.8 at 6.0 eV, 2.5 at 7.9 eV and 2.8 at 9.5 eV.", "Without the coupling, by the same functional and shift, absorption would reach 1 per μm at 5.95 eV, which is at its band gap of 5.95 eV; the spread between polarisations would be 0.25 eV; the index at 589 nm would be 1.72; the Abbe number would be 48.6; a film's efficiency would be 0.0%.", "The remaining notes are on the crystal's structure and ground state.", "The ground state's band edges weren't searched for again with spin–orbit coupling, so its gap with that may be too wide."]}, "run_times": {"this_property": ["r²SCAN single point (64 atoms, 20 k-points): 11 s on 16 vCPUs (AMD EPYC).", "HSE06 single point with band energies (64 atoms, 8 k-points, bands at 5 k-points): 31 s on 32 vCPUs (AMD EPYC).", "r²SCAN+SOC single point with band energies (64 atoms, 20 k-points, with a search for the band edges over many further k-points): 62 s on 16 vCPUs (AMD EPYC).", "r²SCAN+SOC single point with independent-particle optics (64 atoms, 24 k-points, 192-point k-mesh for the optics, 696 bands): 15 min on 16 vCPUs (AMD EPYC).", "r²SCAN single point with independent-particle optics, 2 runs (64 atoms, 348 bands): 77 s (36 k-points, 18-point k-mesh for the optics, k·p interpolation between the k-points) and 2.0 min (24 k-points, 192-point k-mesh for the optics) on 16 vCPUs (AMD EPYC).", "Together these used 5.6 vCPU-hours."]}}